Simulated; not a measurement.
{"formula": "Ca11Mn2N10", "space_group": "Cm", "property": "refractive index and optical absorption", "method": {"name": "r²SCAN by independent particles, moved to HSE06's gap, without excitons, local fields, phonons or spin–orbit coupling", "program": "dft", "known_error": "We have no test on magnets, and in our tests on 54 other crystals with direct gaps over 1.2 eV, it missed the refractive index measured below the gap by 3% on average."}, "notes": ["HSE06 can hold up moments and open a false gap in a compound that is really a metal, as many with one d electron or a mixed valence are.", "The onsets share the error of HSE06's gap. In our tests on 44 magnetic insulators of 3d metals, HSE06 missed the measured gap, mostly an edge of absorption, by 0.7 eV on average, and was usually too wide.", "Coordinates of k are in the reciprocal axes of the conventional cell.", "The remaining notes are on the crystal's structure and ground state.", "r²SCAN can choose the wrong magnetic order, or give one to a crystal that really has none."], "caution": "Some of these results are doubtful; see the notes after them.", "values": {"refractive_index_at_long_wavelengths": 2.29, "electronic_permittivity": 5.26, "refractive_index_at_589_nm": 2.33, "refractive_index_at_589_nm_by_polarisation": {"at 12° from c": 2.29, "along b": 2.3, "at 15° from a": 2.41}, "birefringence_at_long_wavelengths": 0.164, "birefringence_at_589_nm": 0.118, "abbe_number": null, "onset_of_direct_absorption_at_1_per_μm_eV": 1.54, "onset_above_band_gap_eV": 0.01, "onset_of_direct_absorption_at_10_per_μm_eV": 3.34, "direct_absorption_at_589_nm_per_μm": 0.21, "efficiency_of_an_ideal_solar_cell_0.5_μm_thick_by_direct_absorption_percent": 23.9}, "structure": {"cell": {"a": 6.326, "b": 10.414, "c": 12.294, "beta": 93.58}, "sites": [["Ca", "2a", 0, 0, 0], ["Ca", "2a", -0.2027, 0, 0.6373], ["Ca", "2a", 0.2183, 0, 0.2556], ["Ca", "4b", 0.2068, 0.2152, 0.5026], ["Ca", "4b", 0.315, 0.305, 0.2477], ["Ca", "4b", 0.3983, 0.1935, 1.0167], ["Ca", "4b", 0.2519, 0.1965, 0.7558], ["Mn", "2a", 0.6283, 0, 0.3849], ["Mn", "2a", 0.5857, 0, 0.8778], ["N", "2a", 0.3122, 0, 0.8928], ["N", "2a", 0.8861, 0, 0.3657], ["N", "4b", 0.1051, 0.166, 0.1313], ["N", "4b", -0.0389, 0.1965, 0.6329], ["N", "4b", 0.2061, 0.3575, 0.9012], ["N", "4b", 0.4854, 0.1422, 0.3669]], "relaxed_in": "r²SCAN", "starting_structure": "a calculated one from the Materials Project"}, "ground_state": {"method": "r²SCAN", "program": "dft", "energy_above_hull_meV_per_atom": 79, "magnetic_order": "ferromagnetic", "kind_of_order_is_decided_in_this_method": false}, "notes_on_the_results": {"notes": ["Every transition is moved up by 1.14 eV, which makes the least direct gap 1.53 eV, as in HSE06. That is also its band gap.", "The transition across r²SCAN's least direct gap, at the zone-boundary point k = (0, 1, 0), is weak: its Kane energy 2|p|²/m is 0.02 eV, as a mean over polarisations. The first transition at that point whose mean Kane energy is 1 eV or more lies 3.00 eV higher.", "Some polarisation reaches 1 per μm at 1.53 eV, and at 1.75 eV all of them do, a spread of 0.22 eV. The first polarisation lies along b and the last at 34° from a, 90° apart.", "Up to 9 eV, the mean ε₂, smoothed by 0.1 eV, has peaks of 1.2 at 1.9 eV and 7.1 at 5.8 eV.", "Light of 589 nm lies above the direct gap, so the index there is the real part of a complex one, which we haven't tested and which can change fast with the wavelength. The mean index rises by 0.1931 from 656 to 486 nm, for an Abbe number of 6.9, which doesn't count, since the crystal absorbs at or near those wavelengths.", "Sunlight (AM1.5G) offers 27.8 mA/cm² above the band gap of 1.53 eV, of which a film 500 nm thick on a mirror, with no reflection at its front, absorbs 21.1. With only the radiative loss of a perfect absorber with that gap, a film's efficiency would be 23.9%. That is as uncertain as the absorption near the edge.", "The shift exceeds the gap that it corrects, so the strength of the absorption near the edge is uncertain. Where that absorption is strong, the index is uncertain too, even at long wavelengths. In a magnet one shift for all transitions is crude, and those within an ion's own shell, which colour many such crystals, are missing.", "The remaining notes are on the crystal's structure and ground state.", "The crystal's relaxation moved far from the starting structure.", "The magnetic order is undecided, since the lowest states are too close to rank with confidence.", "Without a U, the gap in r²SCAN of a compound with moments on an open d shell can be several times too narrow."]}, "run_times": {"this_property": ["HSE06 single point with band energies (23 atoms, 24 k-points, bands at 2 k-points, spin-polarised): 2.0 min on 16 vCPUs (AMD EPYC).", "r²SCAN single point with independent-particle optics (23 atoms, 96 k-points, 24-point k-mesh for the optics, 242 bands, k·p interpolation between the k-points, spin-polarised): 1.7 min on 16 vCPUs (AMD EPYC).", "r²SCAN single point with independent-particle optics (23 atoms, 96 k-points, 1 k-point for the optics, 93 empty bands, spin-polarised): 2.2 min on 16 vCPUs (AMD EPYC).", "Together these used 94 vCPU-minutes."]}}